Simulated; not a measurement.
{"formula": "Ti4SiN3", "space_group": "P6_3/mmc", "property": "relaxed structure and formation energy", "method": {"name": "r²SCAN", "program": "dft", "known_error": "On compounds other than oxides and halides in our tests, it missed measured formation enthalpies by 0.06 eV per atom and volumes by 1.6% on average. Its competing phases and elements may have used any of our builds. Put on one zero, their energies agreed within 0.13 meV per atom in nine of ten, but about one magnetic run in fifty ended in another state."}, "notes": ["A learned potential took the relaxation's first steps, and DFT finished it. No distortion of lower symmetry was looked for, except any that an order of spins or orbitals brings, so the crystal may be unstable against one.", "The hull is built from a list of measured and predicted phases of these elements, in the same method. Most of those were relaxed by a learned potential and then loosely by DFT, which in a few left the potential's cell as it was.", "In our tests the cohesive energies of 22 transition metals missed by 0.4 eV per atom on average, and a compound carries its elements' errors in proportion.", "The states at the Fermi level are averaged over about 0.1 eV.", "A label such as Ti1 counts that element's sites, in the structure's order.", "The formation energy is relative to ω-Ti (lower in r²SCAN than its usual form), diamond Si and N₂ molecules.", "Our list of phases has no other structure of this formula, so none was compared."], "values": {"formation_energy_eV_per_atom": -1.624, "energy_above_hull_meV_per_atom": 32, "cohesive_energy_eV_per_atom": 6.34, "band_gap_eV": 0.0, "states_at_fermi_level_per_eV_per_atom": 0.45, "unenhanced_sommerfeld_coefficient_mJ_per_K2_per_mol_of_atoms": 1.05, "density_g_per_cm3": 4.99, "volume_Å3_per_atom": 10.89, "magnetic_order": "none", "dimensions_of_bonding": 3, "is_polar": false, "nearest_neighbours_Å": {"Ti–N": 2.08, "Ti–Si": 2.66}, "neighbours": {"Ti1": "3 N at 2.08 Å, 3 Si at 2.66 Å and 9 Ti (3 at 2.93 and 6 at 2.99 Å)", "Ti2": "6 N (3 at 2.11 and 3 at 2.13 Å) and 12 Ti (3 at 2.93, 6 at 2.99 and 3 at 3.03 Å) [TiN₆ octahedron]", "Si": "6 Ti at 2.66 Å", "N1": "6 Ti at 2.13 Å", "N2": "6 Ti (3 at 2.08 and 3 at 2.11 Å)"}, "shortest_distances_of_other_pairs_Å": {"Si–Si": 2.99}, "lowest_mixture_of_other_formulas": [{"formula": "TiN", "space_group": "Fm-3m", "share_of_atoms": 0.75, "formation_energy_eV_per_atom": -1.943, "structure_is_from": "the Materials Project"}, {"formula": "TiSi", "space_group": "Pnma", "share_of_atoms": 0.25, "formation_energy_eV_per_atom": -0.796, "structure_is_from": "the Materials Project"}], "energy_above_that_mixture_meV_per_atom": 32}, "structure": {"cell": {"a": 2.99, "c": 22.506}, "sites": [["Ti", "4e", 0, 0, 0.1604], ["Ti", "4f", "1/3", "2/3", 0.0552], ["Si", "2c", "1/3", "2/3", 0.25], ["N", "2a", 0, 0, 0], ["N", "4f", "1/3", "2/3", 0.6088]], "relaxed_in": "r²SCAN", "before_relaxation": {"source": "a calculated one from the Open Quantum Materials Database", "space_group": "P6_3/mmc", "cell": {"a": 2.995, "c": 22.58}, "sites": [["Ti", "4e", 0, 0, 0.1603], ["Ti", "4f", "1/3", "2/3", 0.0552], ["Si", "2c", "1/3", "2/3", 0.25], ["N", "2a", 0, 0, 0], ["N", "4f", "1/3", "2/3", 0.6092]]}}, "notes_on_the_results": {"notes": ["Through its 3 N, Ti1 shares edges with 3 Ti, and corners with 9 Ti (Ti–N–Ti 92 to 179°). Through its 6 N, Ti2 shares edges with 12 Ti, and corners with 6 Ti (Ti–N–Ti 179 to 180°). That count leaves out Si.", "The relaxed crystal is itself among the listed phases, one from OQMD.", "No lower state came from starting with parallel spins."]}, "run_times": {"relaxation_and_ground_state": ["The learned potential PET-MAD, first guess at the structure, which DFT may not use (16 atoms): 15 s on 4 vCPUs (AMD EPYC).", "r²SCAN single point, 4 runs (16 atoms): from 7 s (288 k-points, light settings) to 14 s (288 k-points, spin-polarised, light settings) on 4 vCPUs (AMD EPYC), summing to 45 s.", "r²SCAN single point (16 atoms, 867 k-points): 8 s on 16 vCPUs (AMD EPYC).", "r²SCAN relaxation (16 atoms, 294 k-points, 6 steps): 11 s on 16 vCPUs (AMD EPYC).", "r²SCAN single point with band energies (16 atoms, 338 k-points, bands at 122 k-points): 9 s on 16 vCPUs (AMD EPYC).", "Together these used 11 vCPU-minutes."]}}